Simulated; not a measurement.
{"formula": "BaCuScSe3", "space_group": "P2_1/m", "property": "spin–orbit splittings at the band edges", "method": {"name": "r²SCAN with spin–orbit coupling", "program": "dft", "known_error": "In our tests on 11 semiconductors with no atom heavier than tellurium, r²SCAN's split-off energies were typically 5% under the measured ones (in Carrier and Wei, arXiv:cond-mat/0403409), while its gaps are usually too narrow, and its spin splittings have had only one test against measurement (Sakano et al., arXiv:1205.3005)."}, "notes": ["The bands, and so the gap, were made self-consistent with spin–orbit coupling, with no atom moved.", "The crystal has an inversion, which with time reversal keeps every level twofold, so no band's spins are split.", "Coordinates of k are in the reciprocal axes of the conventional cell.", "The remaining notes are on the crystal's structure and ground state.", "r²SCAN+rVV10 puts Cu's and Ag's filled d levels too high, so such a compound's gap is typically 0.6 to 1.1 eV too narrow, and can close."], "caution": "The crystal's structure or ground state is in some doubt; see the notes after the results.", "structure": {"cell": {"a": 8.451, "b": 4.032, "c": 9.115, "beta": 107.44}, "sites": [["Ba", "2e", 0.2074, 0.25, 0.2523], ["Cu", "2e", 0.0791, 0.25, 0.5897], ["Sc", "2e", 0.6779, 0.25, 0.155], ["Se", "2e", 0.1117, 0.25, 0.8658], ["Se", "2e", 0.5411, 0.25, 0.8435], ["Se", "2e", 0.7726, 0.25, 0.4621]], "relaxed_in": "r²SCAN+rVV10", "starting_structure": "a calculated one from the Open Quantum Materials Database"}, "values": {"r²SCAN_gap_without_the_coupling_eV": 0.59, "r²SCAN_gap_with_the_coupling_eV": 0.57, "valence_top_at": "Γ", "conduction_bottom_at": "zone-boundary point k = (0, 0, 0.5)", "valence_spin_splitting_meV": 0, "valence_spin_splitting_coefficient_α_eV_Å": 0, "conduction_spin_splitting_meV": 0, "conduction_spin_splitting_coefficient_α_eV_Å": 0}, "ground_state": {"method": "r²SCAN+rVV10", "program": "dft", "energy_above_hull_meV_per_atom": 27, "magnetic_order": "none"}, "notes_on_the_results": {"notes": ["Without the coupling, neither edge is a threefold level that lies clear of the other bands, so no split-off energy is given.", "The remaining notes are on the crystal's structure and ground state.", "The crystal lies 27 meV per atom above another structure of this formula, one from OQMD in space group Cmcm."]}, "run_times": {"this_property": ["r²SCAN single point, 2 runs (12 atoms): 11 s (36 k-points) and 22 s (144 k-points) on 4 vCPUs (AMD EPYC).", "r²SCAN single point with band energies (12 atoms, 72 k-points, bands at 138 k-points): 13 s on 16 vCPUs (AMD EPYC).", "r²SCAN single point with band energies, 2 runs (12 atoms, 72 k-points): 15 s (bands at 10 k-points) and 21 s (bands at 32 k-points) on 4 vCPUs (AMD EPYC).", "r²SCAN+SOC single point with band energies (12 atoms, 48 k-points, with a search for the band edges over many further k-points): 24 s on 16 vCPUs (AMD EPYC).", "Together these used 14 vCPU-minutes."]}}